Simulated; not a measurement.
{"formula": "Zn2MoO4(SeO3)", "space_group": "P2_1", "property": "relaxed structure and ground state", "method": {"name": "rVV10", "program": "VASP 6.6.1", "in_general": "The crystal is relaxed with density functional theory in VASP, a plane-wave PAW code, using rVV10, a nonlocal van der Waals functional, with spin. DFT starts from a learned potential's guess (PET-MAD or PET-OMat) where that lies near the starting structure, and from the starting structure too where the guess goes far. A few collinear magnetic orders are tried wherever a moment survives, and the relaxation keeps the starting symmetry unless such an order lowers it. All this is at 0 K, for perfectly ordered crystals, without zero-point energy, spin–orbit coupling or a Hubbard U. VASP gives the energies, forces and stresses, and our own optimiser moves the atoms and the cell, with the stress corrected for the finite cutoff."}, "structure": {"cell": {"a": 5.208, "b": 8.406, "c": 7.29, "beta": 98.96}, "sites": [["Zn", "2a", 0.0299, 0, 0.2718], ["Zn", "2a", 0.441, 0.1808, 0.9861], ["Mo", "2a", 0.4269, 0.6663, 0.4843], ["Se", "2a", 0.0361, 0.8823, 0.878], ["O", "2a", 0.1697, 0.3478, 0.9538], ["O", "2a", 0.2054, 0.701, 0.8721], ["O", "2a", 0.2244, 0.5109, 0.5493], ["O", "2a", 0.2476, 0.8466, 0.4522], ["O", "2a", 0.26, 0.9799, 0.047], ["O", "2a", 0.2919, 0.1902, 0.3377], ["O", "2a", 0.4789, 0.1106, 0.7326]], "relaxed_in": "rVV10", "starting_structure": "a measured one from the Crystallography Open Database", "before_relaxation": {"space_group": "P2_1", "cell": {"a": 5.181, "b": 8.324, "c": 7.154, "beta": 98.41}, "sites": [["Zn", "2a", 0.0326, 0, 0.2727], ["Zn", "2a", 0.4387, 0.1808, 0.9939], ["Mo", "2a", 0.4259, 0.6681, 0.4849], ["Se", "2a", 0.0429, 0.8792, 0.8822], ["O", "2a", 0.1622, 0.3446, 0.9532], ["O", "2a", 0.2018, 0.6987, 0.8757], ["O", "2a", 0.2207, 0.5145, 0.5447], ["O", "2a", 0.2507, 0.8475, 0.4551], ["O", "2a", 0.2667, 0.9731, 0.0444], ["O", "2a", 0.304, 0.1872, 0.3297], ["O", "2a", 0.4735, 0.1173, 0.7305]]}}, "values": {"volume_Å3_per_atom": 14.33, "density_g_per_cm3": 4.4, "formation_energy_eV_per_atom": -1.607, "band_gap_eV": 3.49, "least_direct_gap_eV": 3.49, "magnetic_order": "none"}, "measured": ["Measured at 293 K: a = 5.181 Å, b = 8.324 Å, c = 7.154 Å and β = 98.41° (Nguyen et al., Inorganic Chemistry, 2011; COD 4325286). The relaxed volume is 3.3% larger. In the measured cell, the relaxed fractional coordinates put every atom within 0.10 Å of its measured place."], "notes_on_the_results": {"notes": ["Relaxed Zn₂MoO₄(SeO₃): space group P2_1, 22 atoms in the primitive cell, 14.33 Å³ per atom, 4.40 g/cm³", "Neighbours: Zn1 has 6 O at 2.00 to 2.25 Å [ZnO₆ octahedron, uneven bonds, angles 69 to 107°]. Zn2 has 4 O (1 at 1.97, 2 at 1.98 and 1 at 2.02 Å) [ZnO₄, with angles of 94 to 126°]. Mo has 4 O (1 at 1.78, 2 at 1.79 and 1 at 1.81 Å) [MoO₄ tetrahedron]. Se has 3 O (2 at 1.76 and 1 at 1.77 Å) [SeO₃ trigonal pyramid]. O1 and O5 have 1 Se at 1.76 to 1.77 Å and 2 Zn at 1.98 to 2.21 Å. O2 has 1 Se at 1.76 Å and 2 Zn at 1.97 and 2.25 Å. O3, O4, O6 and O7 have 1 Mo at 1.78 to 1.81 Å and 1 Zn at 1.98 to 2.11 Å (Mo–O–Zn 120 to 148°). The shortest Zn–Mo distance is 3.40 Å and Zn–Zn 3.55 Å.", "Formation energy: −1.607 eV per atom, from hcp Zn (space group P6_3/mmc), bcc Mo (space group Im-3m), trigonal Se (space group P3_121) and O₂ molecules.", "Magnetism: no moments survive from a start with parallel spins.", "Band gap (rVV10): 3.49 eV, direct, at Γ. The valence bands are as high at a point near k = (0.11, 0, 0.14), to within 0.01 eV. Here k is in the reciprocal axes of the conventional cell."]}, "run_times": {"this_calculation": ["The learned potential PET-MAD, first guess at the structure, which DFT may not use (22 atoms): 18 s on 4 vCPUs (AMD EPYC).", "VASP, rVV10 single point, 2 runs (22 atoms): 78 s (20 k-points, spin-polarised, light settings) and 2.1 min (72 k-points) on 32 vCPUs (AMD EPYC).", "The learned potential PET-OMat, finite-difference Hessian to precondition DFT's relaxation (22 atoms): 11 s on 4 vCPUs (AMD EPYC).", "VASP, rVV10 relaxation (22 atoms, 20 k-points, 4 steps): 3.4 min on 32 vCPUs (AMD EPYC).", "VASP, rVV10 single point with band energies (22 atoms, 36 k-points, bands at 110 k-points): 5.9 min on 32 vCPUs (AMD EPYC).", "Together these used 6.8 vCPU-hours."]}}